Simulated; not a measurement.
{"formula": "Ge2O3", "space_group": "R-3", "property": "electronic permittivity and Born charges", "method": {"name": "HSE06 perturbation theory, with the ions held, on the structure from r²SCAN+rVV10", "program": "dft", "known_error": "In our tests of HSE06 on 19 crystals without moments, the electronic permittivity was typically 2% from the measured one, and at worst 35% too low."}, "notes": ["The indices and the reflectance, at normal incidence, hold well below the gap and above the vibrations, and the polarisability is by Clausius and Mossotti's relation. A single permittivity is a mean over directions, and the single index and the reflectance follow from the mean electronic permittivity. The principal indices are listed lowest first, and the birefringence is their spread.", "Tensors have x along a and y in the plane of a and b, and a Born tensor is that of the atom at its site's listed position, with a row for each direction of the field. An element's sites are numbered in the structure's order.", "The structure's stability wasn't tested in HSE06.", "The remaining notes are on the crystal's structure and ground state.", "The gap in r²SCAN+rVV10 is typically 20 to 30% too narrow, by our tests."], "structure": {"cell": {"a": 4.837, "c": 19.571}, "sites": [["Ge", "6c", 0, 0, 0.1042], ["Ge", "6c", 0, 0, 0.3331], ["O", "18f", 0.0007, 0.3507, 0.053]], "relaxed_in": "r²SCAN+rVV10", "starting_structure": "a calculated one from the Open Quantum Materials Database"}, "values": {"electronic_permittivity": 3.92, "refractive_index": 1.98, "principal_refractive_indices": [1.92, 2.009, 2.009], "birefringence": 0.09, "reflectance_below_the_gap": 0.108, "electronic_polarisability_Å3_per_formula_unit": 7.78, "electronic_permittivity_tensor": [[4.04, 0, 0], [0, 4.04, 0], [0, 0, 3.69]], "born_charges_e": [{"site": "Ge1", "mean": 2.67, "tensor": [[2.66, -0.01, 0], [0.01, 2.66, 0], [0, 0, 2.7]]}, {"site": "Ge2", "mean": 4.0, "tensor": [[4.41, 0.04, 0], [-0.04, 4.41, 0], [0, 0, 3.18]]}, {"site": "O", "mean": -2.22, "tensor": [[-2.13, 0.39, -0.59], [0.41, -2.59, 1.16], [-0.45, 0.87, -1.96]]}]}, "ground_state": {"method": "r²SCAN+rVV10", "program": "dft", "energy_above_hull_meV_per_atom": 105, "magnetic_order": "none"}, "notes_on_the_results": {"notes": ["The field's first k-mesh was too coarse, so HSE06's response is from a finer one."]}, "run_times": {"this_property": ["HSE06 single point (10 atoms, 25 k-points): 9 s on 16 vCPUs (AMD EPYC).", "HSE06 DFPT permittivity and Born charges with their ground state, 2 runs (10 atoms): 3.2 min (25 k-points) and 19 min (81 k-points) on 16 vCPUs (AMD EPYC).", "Together these used 5.9 vCPU-hours."]}}